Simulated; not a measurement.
{"material": "amorphous Ge₃₂Sb₂₆Te₂₈Se₁₄", "nominal_atomic_percent": {"Ge": 32.0, "Sb": 26.0, "Se": 14.0, "Te": 28.0}, "how_its_cells_were_made": "A learned potential (a NEP) cooled 6 melts of about 100 atoms (starting temperature 1200 K) at 0.7 K/ps, under 0.3 GPa, and another, PET-MAD, annealed them. VASP, in r²SCAN+rVV10 without spin, then relaxed each glass's atoms and volume at 0 K. The melts were cooled under a load, which was chosen to bring six trial glasses near their measured densities. So fast a quench leaves more disorder than a real glass has, and the composition may really crystallise or unmix.", "cell": "Number 4 of 6. One cell's values scatter about the glass's.", "atoms_in_the_cell": {"Ge": 32, "Sb": 26, "Se": 14, "Te": 28}, "structure": {"method": "A learned potential's quench, last relaxed in r²SCAN+rVV10 by our DFT code.", "cubic_cell_side_angstrom": 14.564, "positions_angstrom": {"Ge": [[11.12, 1.3, 1.31], [4.12, 10.8, 14.03], [7.92, 13.06, 2.15], [12.92, 3.51, 12.74], [10.53, 0.85, 4.96], [14.19, 6.07, 5.89], [11.03, 14.28, 8.41], [14.37, 5.55, 12.15], [8.69, 0.98, 1.96], [14.52, 9.22, 8.53], [6.18, 5.16, 9.52], [1.41, 9.46, 4.7], [7.01, 10.7, 2.79], [14.25, 3.55, 1.62], [0.09, 6.82, 9.85], [12.57, 8.98, 3.01], [1.62, 11.13, 13.63], [12.05, 3.52, 0.51], [6.59, 7.25, 10.95], [12.47, 0.6, 3.44], [4.96, 13.13, 0.02], [6.55, 1.54, 6.98], [6.15, 1.37, 9.42], [6.14, 7.19, 1.49], [10.42, 1.0, 11.71], [12.5, 10.93, 11.25], [10.58, 9.95, 1.88], [12.86, 13.1, 7.16], [12.42, 6.5, 2.68], [2.72, 14.51, 11.12], [14.22, 8.53, 6.16], [3.05, 5.01, 7.03]], "Sb": [[12.11, 4.8, 4.7], [4.78, 2.17, 1.54], [7.83, 0.06, 11.14], [4.82, 14.01, 2.57], [1.63, 11.36, 8.66], [0.53, 9.43, 2.21], [13.5, 7.73, 13.57], [10.45, 12.54, 2.7], [7.25, 9.69, 10.04], [8.84, 12.78, 9.18], [13.44, 12.77, 4.46], [9.14, 7.61, 3.65], [3.51, 7.81, 4.59], [10.24, 6.46, 10.27], [4.23, 1.34, 5.69], [5.64, 5.51, 14.02], [8.11, 3.67, 6.47], [2.2, 4.37, 12.72], [3.5, 9.57, 9.99], [9.71, 12.9, 5.5], [3.8, 8.47, 1.79], [14.26, 1.17, 12.73], [1.56, 2.34, 0.11], [14.46, 11.94, 1.02], [1.27, 14.08, 5.34], [1.96, 5.38, 4.64]], "Se": [[4.83, 7.48, 12.53], [12.17, 8.38, 11.34], [8.53, 6.65, 12.23], [12.18, 9.43, 5.3], [5.02, 3.27, 10.48], [12.28, 0.24, 10.35], [4.68, 10.68, 3.07], [0.2, 14.25, 7.92], [1.22, 8.86, 12.86], [1.35, 1.92, 10.78], [10.71, 3.38, 11.8], [0.08, 5.91, 1.9], [7.12, 5.98, 3.31], [8.98, 2.35, 3.93]], "Te": [[12.04, 10.72, 14.38], [8.54, 4.06, 9.3], [7.64, 9.17, 0.69], [14.37, 2.4, 4.01], [5.16, 3.46, 4.06], [10.84, 2.12, 7.23], [2.0, 13.91, 2.28], [7.56, 12.8, 14.16], [2.64, 11.53, 5.81], [4.24, 14.08, 9.01], [7.89, 9.68, 5.07], [12.3, 10.76, 8.48], [13.58, 5.08, 8.25], [7.4, 2.58, 0.41], [9.21, 8.37, 8.5], [4.39, 0.66, 13.01], [2.7, 6.51, 9.16], [3.11, 5.54, 0.67], [10.81, 5.83, 0.72], [2.45, 2.55, 7.5], [4.81, 11.53, 11.59], [9.94, 11.64, 11.56], [11.33, 14.26, 13.86], [5.39, 9.69, 7.91], [5.69, 5.64, 6.98], [0.85, 12.58, 11.47], [7.0, 13.62, 6.05], [10.12, 6.37, 5.99]]}}, "density": {"method": "The volume that VASP's r²SCAN+rVV10 gave after the learned potential's quench.", "known_error": "It was about 4% under the measured density in 32 chalcogenide glasses and films.", "g_per_cm3": 5.47}, "thermal_conductivity": {"method": "Calculated by the harmonic theory of Allen and Feldman, in r²SCAN+rVV10 without spin, by our plane-wave PAW DFT code. That relaxed the cell's atoms again at its volume, to 0.003 eV/Å, and found its force constants by perturbation theory, at 300 eV and Γ. They were interpolated to 4×4×4 wavevectors. The long-ranged forces of the Born charges are left out in this cell, where the filled and empty levels at that k-point, which may be a defect's, lie within 0.5 eV, and the levels there are smeared by 0.05 eV. A mode's diffusivity sums its couplings to the others by the heat flux, and we gave that sum's delta function a Gaussian's standard deviation of 0.32 meV, which is four spacings of the lower half of the modes. The modes have Bose–Einstein statistics, and the structure is frozen at every temperature. Anharmonicity, the long free paths of sound waves, any electrons' heat and a film's interfaces are left out.", "known_error": "It usually reads low, and it failed its check on changes. For about 35 chalcogenide glasses and films at room temperature, it gave a median of about 0.75 of the measured value, and 0.6 to 1.15 for eight in ten. Most bulk selenides read about 0.7, as did Ge₂Sb₂Te₅, the best-measured film, while one laboratory's films and two Te-rich glasses mostly read high. It followed the changes among bulk Ge–Ga–Se glasses, but among like tellurides it did worse than assuming none. Other temperatures are unchecked, and many such glasses soften or crystallise below 600 K.", "at_300_k_w_per_m_k": 0.161, "along_x_y_and_z_at_300_k_w_per_m_k": [0.156, 0.158, 0.169], "by_temperature_w_per_m_k": {"100 K": 0.15, "150 K": 0.157, "200 K": 0.159, "250 K": 0.16, "300 K": 0.161, "400 K": 0.162, "500 K": 0.162, "600 K": 0.162}}, "run_times": ["r²SCAN+rVV10 relaxation, perturbation theory and Allen–Feldman sums in our DFT code (100 atoms): 1,175 s on 16 vCPUs (AMD EPYC)."]}